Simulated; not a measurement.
{"formula": "Cs2PuBr5Cl", "space_group": "I4mm", "property": "relaxed structure and formation energy", "method": {"name": "r²SCAN+rVV10", "program": "dft", "known_error": "On compounds of Pa to Cm in our tests, with or without rVV10, it missed over 50 measured formation enthalpies by 0.07 to 0.08 eV per atom and 147 volumes by 2.2% on average."}, "notes": ["A learned potential took the relaxation's first steps, and DFT finished it. No distortion of lower symmetry was looked for, except any that an order of spins or orbitals brings, so the crystal may be unstable against one.", "The hull is built from a list of measured and predicted phases of these elements, in the same method. Most of those were relaxed by a learned potential and then loosely by DFT, which in a few left the potential's cell as it was.", "In our tests the cohesive energies of Th to Cm missed by up to 1 eV per atom.", "The density takes Pu's mass number as 244.", "A label such as Br1 counts that element's sites, in the structure's order.", "The formation energy is relative to bcc Cs, distorted δ-Pu (not its usual form, antiferromagnetic in r²SCAN+rVV10, unlike the real metal), solid Br₂ and Cl₂ molecules.", "Our list of phases has no other structure of this formula, so none was compared.", "A partly filled 5f shell has several states in r²SCAN, and a calculation can end in one that is up to 0.1 eV per atom above the lowest, with another gap and another ranking of the magnetic orders.", "The moments on plutonium are the spins alone, without the orbital moment, which opposes the spin and is usually as large or larger. The real moments on plutonium, and their order, may be quite different, or they may vanish.", "Plutonium has no stable isotope, so this crystal is radioactive.", "Its gap is called direct or indirect in the zone of the magnetic cell, which is twice as large as the crystal's primitive cell and folds its bands. r²SCAN puts the filled 5f levels of plutonium too high and the empty ones too low, so the real gap may be much wider than r²SCAN's, as it was by 1.5 to 2 eV in our tests of three dioxides.", "r²SCAN+rVV10 can choose the wrong magnetic order, or give one to a crystal that really has none."], "caution": "Some of these results are doubtful; see the notes after them.", "structure": {"cell": {"a": 7.708, "c": 10.843}, "sites": [["Cs", "4b", 0, 0.5, 0], ["Pu", "2a", 0, 0, 0.2475], ["Br", "2a", 0, 0, 0.5015], ["Br", "8c", 0.2525, 0.2525, 0.2506], ["Cl", "2a", 0, 0, 0.009]], "relaxed_in": "r²SCAN+rVV10", "before_relaxation": {"source": "a calculated one from the Alexandria database", "space_group": "I4mm", "cell": {"a": 8.019, "c": 11.265}, "sites": [["Cs", "4b", 0, 0.5, 0], ["Pu", "2a", 0, 0, 0.2484], ["Br", "2a", 0, 0, 0.4941], ["Br", "8c", 0.2441, 0.2441, 0.2502], ["Cl", "2a", 0, 0, 0.019]]}}, "values": {"formation_energy_eV_per_atom": -1.962, "energy_above_hull_meV_per_atom": 18, "cohesive_energy_eV_per_atom": 3.52, "band_gap_eV": 1.18, "gap_is_direct": false, "least_direct_gap_eV": 1.22, "density_g_per_cm3": 4.87, "volume_Å3_per_atom": 35.79, "magnetic_order": "antiferromagnetic", "kind_of_order_is_decided_in_this_method": false, "net_moment_μB_per_formula_unit": 0.0, "dimensions_of_bonding": 3, "is_polar": true, "nearest_neighbours_Å": {"Pu–Cl": 2.59, "Pu–Br": 2.75, "Cs–Br": 3.84}, "neighbours": {"Cs": "10 Br (4 at 3.84 and 6 at 3.85 Å) and 2 Cl at 3.85 Å [CsBr₁₀Cl₂ cuboctahedron]", "Pu": "1 Cl at 2.59 Å and 5 Br at 2.75 Å [PuClBr₅ octahedron]", "Br1": "1 Pu at 2.75 Å and 4 Cs at 3.85 Å", "Br2": "1 Pu at 2.75 Å and 4 Cs (2 at 3.84 and 2 at 3.85 Å)", "Cl": "1 Pu at 2.59 Å and 4 Cs at 3.85 Å"}, "lowest_mixture_of_other_formulas": [{"formula": "Cs2PuBr6", "space_group": "Fm-3m", "share_of_atoms": 0.833, "formation_energy_eV_per_atom": -1.905, "structure_is_by_analogy": true}, {"formula": "Cs2PuCl6", "space_group": "P-3m1", "share_of_atoms": 0.167, "formation_energy_eV_per_atom": -2.354, "structure_is_from": "the Materials Project"}], "energy_above_that_mixture_meV_per_atom": 18}, "notes_on_the_results": {"notes": ["The magnetic order is undecided, since the orders that were compared may have ended in different structures or states.", "Its bands and formation energy have no values with spin–orbit coupling, since the further runs for that didn't find the crystal's gap again, even without the coupling. In r²SCAN+rVV10 their gaps are 1.04 eV with it and 0.82 eV without it, on their own k-mesh."]}, "run_times": {"relaxation_and_ground_state": ["The learned potential PET-OMat, first guess at the structure, which DFT may not use (9 atoms): 13 s on 4 vCPUs (AMD EPYC).", "r²SCAN+rVV10 single point, 5 runs (spin-polarised): from 75 s (9 atoms, 3×3×3 k-mesh) to 2.8 min (9 atoms, 128 k-points) on 4 vCPUs (Intel Xeon), summing to 8.5 min.", "r²SCAN+rVV10 single point, 2 runs (18 atoms, 32 k-points, spin-polarised, light settings): 30 to 54 s each on 16 vCPUs (Intel Xeon).", "r²SCAN+rVV10 relaxation, 4 runs (spin-polarised): from 38 s (9 atoms, 128 k-points, 2 steps) to 3.1 min (18 atoms, 64 k-points, 4 steps) on 16 vCPUs, summing to 6.3 min.", "r²SCAN+rVV10 single point with band energies, 3 runs (18 atoms, spin-polarised): from 32 s (16 k-points, bands at 9 k-points) to 4.0 min (64 k-points, bands at 38 k-points) on 16 vCPUs (AMD EPYC), summing to 7.4 min.", "r²SCAN+rVV10+SOC single point with band energies, 2 runs (18 atoms, 16 k-points): 6.9 min (bands at 9 k-points) and 32 min (with a search for the band edges over many further k-points) on 16 vCPUs.", "Together these used 15 vCPU-hours."]}}